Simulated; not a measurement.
{"formula": "HfSnSi2O7", "space_group": "C2", "property": "point defect", "of": {"defect": "N on O's site", "site": ["O", "2b", 0, 0.6268, 0.5]}, "method": {"name": "DD-RSH-CAM supercell at one k-point, with the atoms held where r²SCAN left them after a search in PBEsol, and corrected for its size", "program": "VASP 6.6.1, with our DFT code for the band gap and the permittivities, and pydefect 0.10.1 for the correction", "known_error": "Four deep acceptors' levels were 0.4 to 1.2 eV deeper than measured."}, "notes": ["Only the nearest neighbours are listed, so longer bonds may be left out.", "The remaining notes are on the crystal's structure and ground state.", "The gap in r²SCAN is typically 20 to 30% too narrow, by our tests."], "values": {"host_band_gap_eV": 5.19, "stable_charges": [1, -1], "transition_levels": [{"charges": "+1/-1", "above_valence_band_eV": 2.05, "below_conduction_band_eV": 3.13}]}, "structure": {"cell": {"a": 7.013, "b": 8.667, "c": 4.661, "beta": 100.49}, "sites": [["Hf", "2a", 0, 0, 0], ["Sn", "2a", 0, 0.3931, 0], ["Si", "4c", 0.2111, 0.6812, 0.428], ["O", "2b", 0, 0.6268, 0.5], ["O", "4c", 0.1373, 0.1926, 0.2632], ["O", "4c", 0.1808, 0.8404, 0.2381], ["O", "4c", 0.2081, 0.0447, 0.7575]], "relaxed_in": "r²SCAN", "starting_structure": "a calculated one from the Open Quantum Materials Database"}, "ground_state": {"method": "r²SCAN", "program": "our DFT code", "energy_above_hull_meV_per_atom": 97, "magnetic_order": "none"}, "notes_on_the_results": {"notes": ["Charges from +1 to −1 were calculated, in a supercell of 88 atoms whose images lie 10.6 Å apart. There, at one mean-value k-point, away from Γ, VASP relaxed eleven defect structures with PBEsol, and then, with r²SCAN, the best at each charge that the defect held. A relaxation stops, often at its first step in the second functional, once it is predicted to gain under 4 meV more in the first or 8 meV in the second, and that gain is counted. One that runs out of steps may have up to 50 meV left. The size correction (after Kumagai and Oba) uses a static permittivity of 11 to 68 by axis. Of three sites it is on the one that is lowest at a charge of −1, by 0.17 and 0.35 eV in PBEsol. Its other charges were started only there, and on another site its levels may differ. Of the four sites that O has, only three were calculated.", "VASP then ran DD-RSH-CAM on three of the defect's structures and on the perfect cell, with the atoms held. Those are the states that were stable in r²SCAN or might become so, and the hybrid hasn't tested any other charge. The valence-band top is the perfect cell's highest level, moved by r²SCAN's step from its k-point to the true top, and the gap of 5.2 eV is DD-RSH-CAM's by our DFT code. These values leave out spin–orbit coupling, which narrows the ground state's gap by 0.04 eV. DD-RSH-CAM's share of exact exchange falls from 100% at short range to 26% at long range, which is the inverse of the crystal's electronic permittivity, and is half way between at 0.3 Å. Where a band edge is made of d levels whose shell isn't full, DD-RSH-CAM's gap can be far too wide: by 1 to 3 eV in the monoxides from MnO to NiO (Liu et al., 2020, J. Phys.: Condens. Matter 32, 015502). In our tests it is 0.7 eV too wide in TiO₂, whose shell is empty, and in LiCoO₂, whose cobalt has no moment, it is 6.5 eV where HSE06 gives 4.2.", "As the Fermi level rises through the gap, the defect's charge goes from +1 to −1. (+1/−1) lies 2.05 eV above the valence-band top and 3.13 eV below the conduction-band bottom. It takes more than one electron at once (negative U), and there the charge 0 lies 0.11 eV higher.", "Counting from the valence-band top, the study from r²SCAN's energies, in HSE06's gap of 4.2 eV, has (+1/−1) at 1.45 eV. That puts (+1/−1) 2.71 eV below HSE06's conduction-band bottom.", "At a charge of −1, it has 2 Si at 1.70 Å, where O had 2 Si at 1.65 Å, and lies 0.3 Å off the site. At a charge of +1, it has 2 Si at 1.72 Å and 1 Sn at 2.14 Å, where O had 2 Si at 1.65 Å, and lies 0.5 Å off the site."]}, "run_times": {"this_property": ["Our DFT code, r²SCAN DFPT permittivity and Born charges with their ground state (11 atoms, 75 k-points, further k-points of its own for the field's response): 12 s on 16 vCPUs (Intel Xeon).", "Our DFT code, RPA@r²SCAN dielectric matrix at one q-point with its ground state (11 atoms, 3 k-points, 1,250 empty bands, 150 eV screening cutoff): 16 s on 16 vCPUs (Intel Xeon).", "Our DFT code, DD-RSH-CAM single point (11 atoms, 36 k-points): 35 s on 16 vCPUs (Intel Xeon).", "Our DFT code, r²SCAN single point (11 atoms, 75 k-points): 14 s on 4 vCPUs (Intel Xeon).", "Our DFT code, HSE06 single point (11 atoms, 36 k-points): 23 s on 16 vCPUs (AMD EPYC).", "Our DFT code, r²SCAN single point with band energies (11 atoms, 196 k-points, bands at 4 k-points): 20 s on 4 vCPUs (Intel Xeon).", "Our DFT code, r²SCAN DFPT Γ-point phonons, permittivity and Born charges with their ground state (11 atoms, 75 k-points, further k-points of its own for the field's response): 23 s on 16 vCPUs (AMD EPYC).", "pydefect, finite-size charge corrections, 13 runs: 2 to 4 s each on 4 vCPUs (AMD EPYC), summing to 39 s.", "Its runs, timed or not, include those on the perfect crystal, and the semilocal search for the defect's structures."]}}